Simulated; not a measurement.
{"formula": "InGaCr2O6", "space_group": "R3", "property": "electronic permittivity and Born charges", "method": {"name": "HSE06 perturbation theory, with the ions held, on the structure from r²SCAN+U (U = 1 eV on Cr), in its magnetic order", "program": "dft", "known_error": "In our tests of HSE06 on 15 magnetic insulators, beside four in which it gave no value or didn't finish, the electronic permittivity was typically 6% from the measured one, and no crystal's mean error was much over 10%, except in two compounds of Eu, whose values were 20 and 51% too high."}, "notes": ["The indices and the reflectance, at normal incidence, hold well below the gap and above the vibrations, and the polarisability is by Clausius and Mossotti's relation. A single permittivity is a mean over directions, and the single index and the reflectance follow from the mean electronic permittivity. The principal indices are listed lowest first, and the birefringence is their spread.", "Tensors have x along a and y in the plane of a and b, and a Born tensor is that of the atom at its site's listed position, with a row for each direction of the field. An element's sites are numbered in the structure's order.", "The structure's stability wasn't tested in HSE06.", "The remaining notes are on the crystal's structure and ground state.", "In our tests on oxides, the gap in r²SCAN with a U missed measured ones by 0.5 eV on average, and was about as often too wide as too narrow.", "r²SCAN+U can choose the wrong magnetic order, or give one to a crystal that really has none."], "values": {"electronic_permittivity": 4.6, "refractive_index": 2.15, "principal_refractive_indices": [2.132, 2.153, 2.153], "birefringence": 0.021, "reflectance_below_the_gap": 0.133, "electronic_polarisability_Å3_per_formula_unit": 13.5, "electronic_permittivity_tensor": [[4.63, 0, 0], [0, 4.63, 0], [0, 0, 4.54]], "born_charges_e": [{"site": "In", "mean": 3.39, "tensor": [[3.43, -0.05, 0], [0.05, 3.43, 0], [0, 0, 3.31]]}, {"site": "Ga", "mean": 3.34, "tensor": [[3.37, 0.09, 0], [-0.09, 3.37, 0], [0, 0, 3.28]]}, {"site": "Cr1", "mean": 3.32, "tensor": [[3.22, -0.18, 0], [0.18, 3.22, 0], [0, 0, 3.53]]}, {"site": "Cr2", "mean": 3.29, "tensor": [[3.32, 0.18, 0], [-0.18, 3.32, 0], [0, 0, 3.25]]}, {"site": "O1", "mean": -2.21, "tensor": [[-1.97, 0.05, -0.32], [0.08, -2.45, -0.6], [-0.47, -0.67, -2.21]]}, {"site": "O2", "mean": -2.24, "tensor": [[-2.35, 0.33, -0.71], [0.34, -2.12, 0.08], [-0.81, -0.01, -2.25]]}]}, "structure": {"cell": {"a": 5.128, "c": 13.698}, "sites": [["In", "3a", 0, 0, 0], ["Ga", "3a", 0, 0, 0.4921], ["Cr", "3a", 0, 0, 0.2863], ["Cr", "3a", 0, 0, 0.7895], ["O", "9b", 0.0066, 0.3151, 0.8813], ["O", "9b", 0.0314, 0.7266, 0.3865]], "relaxed_in": "r²SCAN+U (U = 1 eV on Cr)", "starting_structure": "a calculated one from the Alexandria database"}, "ground_state": {"method": "r²SCAN+U", "program": "dft", "energy_above_hull_meV_per_atom": 45, "magnetic_order": "ferromagnetic"}, "run_times": {"this_property": ["HSE06 single point (10 atoms, 50 k-points, spin-polarised): 28 s on 16 vCPUs (Intel Xeon).", "HSE06 DFPT permittivity and Born charges with their ground state (10 atoms, 50 k-points, further k-points of its own for the field's response, spin-polarised): 3.0 min on 16 vCPUs (Intel Xeon).", "Together these used 56 vCPU-minutes."]}}